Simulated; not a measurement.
{"formula": "Nb3VRu4", "space_group": "P4/mmm", "property": "plasma frequency and Fermi velocity", "method": {"name": "r²SCAN", "program": "The DFT code and BoltzTraP2 26.3.1", "known_error": "In our tests on 28 metals, its plasma frequencies missed the measured ones by 13% in the median and were mostly too high, most of all in the magnets Fe and FeSn, at 1.7 and 2.6 times the measured."}, "notes": ["BoltzTraP2 interpolated the bands from 2760 irreducible k-points. The sums over the Fermi surface are at 300 K, without spin–orbit coupling. The plasma frequency is Drude's, unscreened. All electrons are taken to have one mean free path λ, which isn't calculated. Correlations that make electrons heavier are left out."], "structure": {"cell": {"a": 2.995, "c": 13.566}, "sites": [["Nb", "1a", 0, 0, 0], ["Nb", "2g", 0, 0, 0.2564], ["V", "1b", 0, 0, 0.5], ["Ru", "2h", 0.5, 0.5, 0.1191], ["Ru", "2h", 0.5, 0.5, 0.3945]], "relaxed_in": "r²SCAN", "starting_structure": "a calculated one from the Alexandria database"}, "values": {"plasma_frequency_eV": 4.95, "rms_fermi_velocity_1e5_m_per_s": 4.01, "resistivity_times_mean_free_path_1e-16_ohm_m2": 9.11, "lowest_plasma_frequency_eV": 3.36, "highest_plasma_frequency_eV": 5.58, "resistivity_times_mean_free_path_along_best_axis_1e-16_ohm_m2": 7.36, "resistivity_times_mean_free_path_along_worst_axis_1e-16_ohm_m2": 17.4}, "ground_state": {"method": "r²SCAN", "program": "dft", "energy_above_hull_meV_per_atom": 58, "magnetic_order": "none"}, "notes_on_the_results": {"notes": ["The plasma frequency is 5.58 eV in the ab plane and 3.36 along c, with a root mean square of 4.95. On their own k-mesh, these sums have 0.89 states per eV and atom at the Fermi level.", "The resistivity times λ is 7.36 × 10⁻¹⁶ Ω m² in the ab plane and 17.4 along c, with a harmonic mean of 9.11."]}, "run_times": {"this_property": ["r²SCAN single point with band energies, 2 runs (8 atoms, 324 k-points): 15 s (bands at 77 k-points) and 22 s (bands at 180 k-points) on 4 vCPUs (AMD EPYC).", "r²SCAN single point with band energies, 9 runs (8 atoms, 324 k-points): from 10 s (bands at 429 k-points) to 17 s (bands at 920 k-points) on 16 vCPUs (AMD EPYC), summing to 2.0 min.", "BoltzTraP2, band interpolation and Boltzmann transport, 5 runs (8 atoms, 11 bands): from 6 s (77 irreducible k-points) to 79 s (2,760 irreducible k-points) on 4 vCPUs (AMD EPYC), summing to 2.0 min.", "Together these used 43 vCPU-minutes."]}}